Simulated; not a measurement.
{"formula": "SrCaGeS4", "space_group": "P2_1/m", "property": "band gap", "method": {"name": "HSE06, without phonons or spin–orbit coupling, but for the values that name the coupling", "program": "dft", "known_error": "In our tests on 150 semiconductors to which it gave 1 to 4 eV, HSE06 missed the measured gap by 0.3 eV on average, and was up to about 1 eV too narrow in ionic ones."}, "notes": ["Coordinates of k are in the reciprocal axes of the conventional cell."], "structure": {"cell": {"a": 6.623, "b": 6.696, "c": 8.032, "beta": 107.45}, "sites": [["Sr", "2e", 0.2447, 0.25, 0.4373], ["Ca", "2e", 0.2737, 0.25, 0.9451], ["Ge", "2e", 0.7328, 0.25, 0.8132], ["S", "2e", 0.9242, 0.25, 0.6311], ["S", "2e", 0.9263, 0.25, 0.0863], ["S", "4f", 0.4924, 0.0026, 0.2426]], "relaxed_in": "r²SCAN", "starting_structure": "a calculated one from the Alexandria database"}, "values": {"band_gap_eV": 3.39, "gap_type": "indirect", "valence_top_at": "Γ", "conduction_bottom_at": "zone-boundary point k = (0.5, 0, 0)", "least_direct_gap_eV": 3.6, "least_direct_gap_at": "Γ", "band_gap_with_spin_orbit_eV": 3.39}, "ground_state": {"method": "r²SCAN", "program": "dft", "energy_above_hull_meV_per_atom": 26, "band_gap_eV": 2.76, "magnetic_order": "none"}, "notes_on_the_results": {"notes": ["Spin–orbit coupling doesn't change the gap in r²SCAN on this structure, and so is taken not to change HSE06's."]}, "run_times": {"this_property": ["HSE06 single point with band energies, 2 runs (14 atoms, 30 k-points): 21 s (bands at 1 k-point) and 23 s (bands at 4 k-points) on 16 vCPUs (AMD EPYC).", "r²SCAN+SOC single point with band energies (14 atoms, 30 k-points, with a search for the band edges over many further k-points): 20 s on 16 vCPUs (AMD EPYC).", "Together these used 17 vCPU-minutes.", "Of these, the runs added for a study of the band edges with spin–orbit coupling (methods run: r²SCAN+SOC) used 5.3 vCPU-minutes.", "A calculation may also rest on runs that weren't added for it."]}}